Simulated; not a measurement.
{"formula": "C10H10Cl2HgN6O2", "space_group": "P-1", "property": "effective masses", "method": {"name": "r²SCAN+rVV10 without spin–orbit coupling or phonons, as the bare bands' conductivity masses, averaged over each edge's carriers at 300 K", "program": "The DFT code and BoltzTraP2 26.3.1"}, "notes": ["A carrier's mass is the harmonic mean over directions.", "The distance to the next band is the least at one k-point, among the states within 0.1 eV of the edge.", "Spin–orbit coupling on its heavy atoms can change the masses markedly.", "Values are capped at 50 mₑ. A heavier mass is only rough, and the interpolation's noise can make it far too light.", "Coordinates of k are in the reciprocal axes of the conventional cell.", "The remaining notes are on the crystal's structure and ground state.", "The gap in r²SCAN+rVV10 is typically 20 to 30% too narrow, by our tests."], "caution": "Some of these results are doubtful; see the notes after them.", "structure": {"cell": {"a": 3.727, "b": 6.346, "c": 14.454, "alpha": 101.48, "beta": 91.63, "gamma": 97.8}, "sites": [["Hg", "1a", 0, 0, 0], ["C", "2i", 0.0951, 0.5761, 0.8101], ["C", "2i", 0.0966, 0.4751, 0.7151], ["C", "2i", 0.125, 0.138, 0.2341], ["C", "2i", 0.1304, 0.2421, 0.3284], ["C", "2i", 0.282, 0.1357, 0.4014], ["O", "2i", 0.4168, 0.9667, 0.3744], ["N", "2i", 0.0135, 0.2297, 0.1655], ["N", "2i", 0.0152, 0.4344, 0.3543], ["N", "2i", 0.2727, 0.2319, 0.4914], ["H", "2i", 0.1842, 0.5022, 0.8667], ["H", "2i", 0.153, 0.3664, 0.5113], ["H", "2i", 0.1905, 0.3185, 0.6953], ["H", "2i", 0.2156, -0.0191, 0.2138], ["H", "2i", 0.3833, 0.1634, 0.5421], ["Cl", "2i", 0.3984, 0.7581, 0.0572]], "relaxed_in": "r²SCAN+rVV10", "starting_structure": "a measured one from the Crystallography Open Database"}, "values": {"electron_mass_mₑ": 10, "electron_masses_by_direction_mₑ": {"at 17° from [1−10]": 6.8, "at 16° from [110]": 11, "at 10° from the normal to the ab plane": 18}, "electron_density_of_states_mass_mₑ": 9.2, "effective_density_of_conduction_states_at_300_K_per_cm3": 7e+20, "conduction_bottom_at": "near k = (0.09, −0.46, 0.67)", "distance_to_the_next_conduction_band_eV": 0.0, "hole_mass_mₑ": 2.5, "hole_masses_by_direction_mₑ": {"at 4° from the normal to the bc plane": 0.87, "at 6° from b": 17, "at 5° from the normal to the ab plane": "over 50"}, "hole_density_of_states_mass_mₑ": 4.5, "effective_density_of_valence_states_at_300_K_per_cm3": 2.4e+20, "valence_top_at": "zone-boundary point k = (0, 0.5, −0.5)", "distance_to_the_next_valence_band_eV": 0.14}, "ground_state": {"method": "r²SCAN+rVV10", "program": "dft", "energy_above_hull_meV_per_atom": 217, "magnetic_order": "none"}, "notes_on_the_results": {"notes": ["The conduction band comes within 0.02 eV of its bottom at the zone-boundary point k = (0, 0.5, 0) too.", "The valence band comes within 0.02 eV of its top at the zone-boundary point k = (0, 0.5, 0) too.", "Holes, whose edge lies at the zone-boundary point k = (0, 0.5, −0.5): 0.87 mₑ at 4° from the normal to the bc plane, 16.6 at 6° from b and 61 at 5° from the normal to the ab plane, with a harmonic mean of 2.45. Their band comes within 0.02 eV of that edge at the zone-boundary point k = (0, 0.5, 0), where the gap counts as direct. Their density-of-states mass, with all bands and valleys, is 4.48 mₑ. At the edge's own wavevector, the next band lies 0.35 eV lower. Among the states within 0.1 eV of the edge, that vertical distance falls to about 0.14 eV.", "The remaining notes are on the crystal's structure and ground state.", "Its volume ends 7% smaller than in the measured structure from which it began. The calculation leaves out thermal and zero-point expansion."], "on_the_method": {"known_error": "We have no test on bands as narrow as its electrons', whose masses depend strongly on the functional, and whose real carriers often hop as small polarons, while in our tests the holes' masses of nine semiconductors were 13% off HSE06's."}}, "run_times": {"this_property": ["r²SCAN+rVV10 single point with band energies, 6 runs (31 atoms, 32 k-points): from 6 s (bands at 1 k-point) to 33 s (bands at 320 k-points) on 16 vCPUs, summing to 1.9 min.", "BoltzTraP2, band interpolation and Boltzmann transport (31 atoms, 4 bands, 632 irreducible k-points): 8 s on 4 vCPUs (Intel Xeon).", "Together these used 30 vCPU-minutes."]}}